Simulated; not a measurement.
{"formula": "La2SiO4Se", "space_group": "Pbcm", "property": "point defect", "of": {"defect": "O on Se's site"}, "method": {"name": "r²SCAN supercell at one k-point, searched from several starting structures in PBEsol, corrected for its size, and set against HSE06's band edges", "program": "VASP 6.6.1, with our DFT code for the band edges and the permittivity, and pydefect 0.10.1 for the correction"}, "notes": ["Charges from +2 to −2 were calculated, in a supercell of 64 atoms whose images lie 9.7 Å apart. There, at one mean-value k-point, away from Γ, VASP relaxed 18 defect structures with PBEsol, and then, with r²SCAN, the best at each charge that the defect held. A relaxation stops, often at its first step in the second functional, once it is predicted to gain under 4 meV more in the first or 8 meV in the second, and that gain is counted. One that runs out of steps may have up to 50 meV left. The size correction (after Kumagai and Oba) uses a static permittivity of 16 to 32 by axis.", "An electron that might trap itself beside it wasn't sought. Only the nearest neighbours are listed, so longer bonds may be left out.", "The remaining notes are on the crystal's structure and ground state.", "The gap in r²SCAN is typically 20 to 30% too narrow, by our tests."], "caution": "Some of these results are doubtful; see the notes after them.", "structure": {"cell": {"a": 6.303, "b": 7.346, "c": 11.221}, "sites": [["La", "4c", 0.1067, 0.25, 0], ["La", "4d", 0.3754, 0.5381, 0.25], ["Si", "4c", 0.6114, 0.25, 0], ["O", "8e", 0.2341, 0.5789, 0.0325], ["O", "8e", 0.4529, 0.2313, 0.6154], ["Se", "4d", 0.0803, 0.8989, 0.25]], "relaxed_in": "r²SCAN", "starting_structure": "a calculated one from the Materials Project"}, "values": {"stable_charges": null, "transition_levels": null, "formation_energy_with_fermi_level_at_valence_band_top_eV": null, "formation_energy_with_fermi_level_in_mid_gap_eV": null}, "ground_state": {"method": "r²SCAN", "program": "our DFT code", "energy_above_hull_meV_per_atom": 0, "magnetic_order": "none"}, "notes_on_the_results": {"notes": ["The band edges are HSE06's, by our DFT code, 3.8 eV apart. Aligned by the mean electrostatic potential, HSE06's valence-band top lies 0.29 eV below r²SCAN's, and its conduction-band bottom 0.53 eV above r²SCAN's, whose gap is 2.93 eV with the supercell's settings. Unless it is said below, a deep level stays put while those edges move, so its depth changes by that edge's shift.", "The defect's levels aren't settled, since at a charge of +2 the whole cell rearranged. Started from the same rearrangement, the perfect supercell gains nothing that matters in PBEsol, so the rearrangement is the defect's own, and reaches too far for this cell.", "The study goes on without counting those runs of the defect, so none of the numbers below is settled. As the Fermi level rises through the gap, the defect's charge goes from +1 to 0, then −1, then −2. (+1/0) lies 0.19 eV above the valence-band top and 3.56 eV below the conduction-band bottom: its hole traps itself on a pair of Se that were 3.88 Å apart. That comes from the closed shell's own orbital, counted from the band edge, which avoids the self-interaction that spreads such a carrier. This level moves with that edge, so HSE06's shift is no part of its depth. This study doesn't try the perfect crystal, which may trap a hole as deeply by itself. (0/−1) lies 3.04 eV above the valence-band top and 0.71 eV below the conduction-band bottom. (−1/−2) lies 3.29 eV above the valence-band top and 0.46 eV below the conduction-band bottom.", "At a charge of 0, it has 3 La at 2.30 to 2.37 Å and 4 O at 3.07 to 3.67 Å, where Se had 5 La at 3.05 to 3.58 Å, 8 O at 3.32 to 3.52 Å and 2 Si at 3.58 Å (of which 2 La are now 4.01 to 4.90 Å away, 2 Si are now 4.11 Å away and 4 O are now 3.61 to 4.32 Å away), and lies 1.1 Å off the site. At a charge of −1, with one unpaired electron and 52% of the atoms' spin on two La, it has 3 La at 2.23 to 2.28 Å and 2 O at 2.99 Å, where Se had 5 La at 3.05 to 3.58 Å, 8 O at 3.32 to 3.52 Å and 2 Si at 3.58 Å (of which 2 La are now 4.14 to 4.96 Å away, 2 Si are now 4.30 Å away and 6 O are now 3.73 to 4.60 Å away), and lies 1.3 Å off the site, and 2 La atoms have moved 0.7 Å towards the defect's site. At a charge of −2, it has 3 La at 2.18 to 2.22 Å and 2 O at 2.93 Å, where Se had 5 La at 3.05 to 3.58 Å, 8 O at 3.32 to 3.52 Å and 2 Si at 3.58 Å (of which 2 La are now 4.27 to 4.97 Å away, 2 Si are now 4.44 Å away and 6 O are now 3.87 to 4.78 Å away), and lies 1.4 Å off the site, and 2 La atoms have moved 0.8 Å towards the defect's site. At a charge of +1 the defect has the trapped hole. It is shared by two Se, which close from 3.88 to 3.26 Å and hold 39% of its orbital each.", "Formation energy, not settled: 0.88 eV with the Fermi level in mid-gap (0.69 eV at the valence-band top and −0.29 eV at the conduction-band bottom), under the conditions of growth that favour the defect most, with chemical potentials, counted from the elements at 0 K, of −2.26 eV for O and −0.13 eV for Se, in equilibrium with solid La₂SiO₅ from the Materials Project. Under the conditions that favour it least, it costs 0.73 eV more. Where the energy is below zero, the defect would form until it had moved the Fermi level.", "At a charge of −1 the defect can capture a hole from the valence-band top, which frees 3.04 eV. Its luminescence isn't settled, since its levels aren't, so these numbers are only for information. The atoms then move, by 3.7 amu^½ Å in mass-weighted distance, and give 0.87 eV to phonons, so the emission peaks at 2.17 eV. Of that relaxation, 0.32 eV is the correction for the cell's size, mostly for the ions' polarisation beyond it. The motion and its forces are only those within the cell. By the forces that set off that motion, the phonons' mean energy is 48 meV, and so the Huang–Rhys factor is 18. That makes the band 0.48 eV wide at half its height in the cold, and 0.56 eV at 300 K. The two states' parabolas cross 1.4 eV up, which is the classical barrier to capture without light. Any error in HSE06's gap passes into these energies.", "At a charge of +2 at least one starting structure didn't settle, or rearranged the whole cell, and is left out. Much of the conduction-band bottom lies on La, whose 4f levels r²SCAN misplaces, so the defect's levels are less sure than usual.", "These further numbers aren't settled. Another state at a charge of +2 isn't counted, since the whole cell rearranged. If it is counted, then by r²SCAN's own states, at +2, +1, 0, −1 and −2, without the trapped one, (+2/0) lies 0.29 eV above the valence-band top."], "on_the_method": {"known_error": "This sort of defect wasn't checked systematically, but donors' levels deeper than 0.1 eV were 0.4 eV from measured ones on average, and anion vacancies' 0.6 eV; formation energies were 0.5 eV off for Schottky and Frenkel pairs, nearly all in halides, and a like calculation of neutral oxygen vacancies was 0.8 eV off."}}, "run_times": {"this_property": ["Our DFT code, r²SCAN single point (32 atoms, 16 k-points): 63 s on 4 vCPUs (AMD EPYC 7R43).", "Our DFT code, HSE06 single point (32 atoms, 16 k-points): 3.7 min on 16 vCPUs (Intel Xeon).", "Our DFT code, r²SCAN single point with band energies (32 atoms, 54 k-points, bands at 4 k-points): 17 s on 16 vCPUs (Intel Xeon).", "Our DFT code, r²SCAN DFPT Γ-point phonons, permittivity and Born charges with their ground state (32 atoms, 36 k-points, further k-points of its own for the field's response): 3.6 min on 16 vCPUs (AMD EPYC).", "pydefect, finite-size charge corrections, 22 runs: 2 to 4 s each on 4 vCPUs (AMD EPYC), summing to 52 s.", "Its runs, timed or not, include those on the perfect crystal, and any on an element, but not those behind its hull of competing phases."]}}